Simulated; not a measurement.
{"formula": "Ag2MgTiS4", "space_group": "I-4", "property": "lattice thermal conductivity", "of": {"temperature_K": 300}, "method": {"name": "the phonons' Boltzmann equation with three-phonon, four-phonon and isotope scattering, and wave-like tunnelling between branches, on forces from r²SCAN", "program": "The DFT code, phono3py 4.13 and FourPhonon 1.3, with our own scripts for the force constants", "known_error": "In our test of r²SCAN near 300 K on 7 crystals with such strongly damped phonons, it was typically a factor of 1.4 from the measured value, and mostly too low."}, "notes": ["The crystal is taken as perfectly ordered, and any mixing of its elements on one kind of site, as in a solid solution, would usually lower the conductivity, and greatly if their masses differ widely.", "The conductivity is a mean over directions, for the perfect lattice as it is at 0 K, whether or not that survives to this temperature.", "The force constants were fitted to the forces in 178 randomly displaced supercells, with Born charges found by perturbation theory with r²SCAN.", "The strongest bonds set the cubic forces' share, which says little of a loosely held atom.", "The carriers' medians are weighted by the heat that each mode carries, and that of the free path needn't be the product of the other two. These medians follow whichever modes still carry the heat, so more scattering can raise them.", "Branches are counted from the lowest at each wavevector.", "The phonons' mesh has 1,210 wavevectors, and a listed mode's share of the heat is that of all its equivalent wavevectors together. The modes nearest Γ also stand for the longer waves that the mesh misses, so their shares, and those of the lowest frequencies, depend on the mesh. The four-phonon rates are sampled at random, so the lifetime and share of a mode that is scattered mostly that way can be far off.", "Tunnelling between branches is in the conductivity, and is left out of the shares of the heat and of the medians.", "An element's sites are numbered in the order in which the structure lists them.", "Wavevectors q are in the reciprocal axes of the conventional cell.", "The remaining notes are on the crystal's structure and ground state.", "r²SCAN puts Cu's and Ag's filled d levels too high, so such a compound's gap is typically 0.6 to 1.1 eV too narrow, and can close."], "caution": "Some of these results are doubtful; see the notes after them.", "values": {"conductivity_W_per_m_K": 0.64, "conductivity_by_axis_W_per_m_K": {"a": 0.66, "b": 0.66, "c": 0.62}, "isotopically_pure_conductivity_W_per_m_K": 0.65, "conductivity_in_100_nm_grains_W_per_m_K": 0.54, "frequency_below_which_heat_is_carried_in_100_nm_grains_cm-1": {"50%": 30, "90%": 127}, "percent_of_heat_by_the_lowest_three_branches_in_100_nm_grains": 60, "lattice_thermal_diffusivity_mm2_per_s": 0.39, "isochoric_heat_capacity_MJ_per_m3_K": 1.65, "heat_carriers": {"median_free_path_nm": 12, "median_speed_km_per_s": 1.5, "median_lifetime_ps": 6.7, "percent_of_heat_capacity_that_carries_half_the_heat": 0.59}, "frequency_below_which_heat_is_carried_cm-1": {"50%": 24, "90%": 117}, "percent_of_heat_by_frequency_cm-1": {"0 to 20": 37, "20 to 40": 30, "40 to 60": 13, "60 to 80": 2, "80 to 100": 3, "100 to 120": 6, "120 to 140": 4, "140 to 160": 1, "over 160": 5}, "percent_of_heat_by_branch": {"1": 33, "2": 25, "3": 9, "4": 3, "5": 8, "6": 3, "7 to 24": 19}, "modes_that_carry_the_most_heat": [{"branch": 1, "at": "q = (1/11, 0, 0)", "equivalent_wavevectors": 4, "frequency_cm-1": 8, "speed_km_per_s": 1.6, "lifetime_ps": 100, "percent_of_heat": 7.2}, {"branch": 1, "at": "q = (1/11, 0, 1/5)", "equivalent_wavevectors": 8, "frequency_cm-1": 12, "speed_km_per_s": 1.4, "lifetime_ps": 56, "percent_of_heat": 5.9}, {"branch": 2, "at": "q = (1/11, 0, 0)", "equivalent_wavevectors": 4, "frequency_cm-1": 10, "speed_km_per_s": 1.9, "lifetime_ps": 41, "percent_of_heat": 3.9}, {"branch": 2, "at": "q = (1/11, 0, 1/5)", "equivalent_wavevectors": 8, "frequency_cm-1": 18, "speed_km_per_s": 1.9, "lifetime_ps": 18, "percent_of_heat": 3.4}, {"branch": 3, "at": "q = (1/11, 0, 0)", "equivalent_wavevectors": 4, "frequency_cm-1": 23, "speed_km_per_s": 4.1, "lifetime_ps": 6.6, "percent_of_heat": 2.9}, {"branch": 1, "at": "q = (1/11, 1/11, 1/5)", "equivalent_wavevectors": 8, "frequency_cm-1": 14, "speed_km_per_s": 1.6, "lifetime_ps": 26, "percent_of_heat": 2.8}, {"branch": 2, "at": "q = (1/11, 1/11, 1/5)", "equivalent_wavevectors": 8, "frequency_cm-1": 16, "speed_km_per_s": 1.5, "lifetime_ps": 27, "percent_of_heat": 2.6}, {"branch": 1, "at": "q = (1/11, 1/11, 0)", "equivalent_wavevectors": 4, "frequency_cm-1": 11, "speed_km_per_s": 1.6, "lifetime_ps": 46, "percent_of_heat": 2.6}], "heat_capacity_weighted_anharmonic_linewidth_percent_of_frequency": 6.9, "cubic_forces_at_classical_thermal_displacements_percent_of_harmonic": 23, "four_phonon_percent_of_heat_carrying_phonons_scattering": 35, "tunnelling_percent_of_conductivity": 24}, "structure": {"cell": {"a": 5.747, "c": 10.998}, "sites": [["Ag", "2a", 0, 0, 0], ["Ag", "2c", 0, 0.5, 0.25], ["Mg", "2b", 0, 0, 0.5], ["Ti", "2d", 0, 0.5, 0.75], ["S", "8g", 0.2212, 0.2632, 0.6307]], "relaxed_in": "r²SCAN", "starting_structure": "a calculated one from the Alexandria database"}, "ground_state": {"method": "r²SCAN", "program": "dft", "energy_above_hull_meV_per_atom": 27, "magnetic_order": "none"}, "notes_on_the_results": {"notes": ["The conductivity would be 56% higher without four-phonon scattering, and unchanged in the relaxation-time approximation.", "Our own correction for the longest sound waves, which phono3py's mesh samples poorly, gives 11% of the conductivity.", "The grains' walls are taken to scatter every phonon. The conductivity in grains includes 0.15 W/(m K) of tunnelling, which was calculated again with the walls' scattering added to the modes' widths.", "Tunnelling isn't calculated again for the mean values without four-phonon scattering and with one isotope of each element, but is held at 0.15 W/(m K).", "By the fitted force constants, the lowest optical mode at Γ is 34 cm⁻¹, moving the atoms mostly perpendicular to c, with 81% of its kinetic energy on Ag (42% on Ag2 and 39% on Ag1) and 15% on S; and the lowest mode of the waves that double the cell, at q = (1/2, 1/2, 0), is 27 cm⁻¹, with 82% of its kinetic energy on Ag (47% on Ag2 and 35% on Ag1) and 17% on S. Under 40 cm⁻¹ the fit can be off by tens of cm⁻¹, and can hide a weak instability. A mode can be low because its atoms are heavy, so these shares needn't show which atom is held most loosely.", "At 300 K its phonons are strongly damped. Heat then also shifts their frequencies, which is left out, and can change the value by a third or more.", "A separate calculation of its harmonic spectrum, by frozen waves, found no imaginary mode at its own wavevectors."]}, "run_times": {"this_property": ["Drawing of randomly displaced supercells: 1 s on 4 vCPUs (AMD EPYC).", "r²SCAN single point, 64 runs: from 7 s (40 atoms, 9 k-points) to 18 s (40 atoms, 12 k-points) on 16 vCPUs, summing to 12 min.", "r²SCAN single point, 118 runs: from 12 s (24 atoms, 9 k-points) to 41 s (32 atoms, 12 k-points) on 4 vCPUs (AMD EPYC), summing to 47 min.", "r²SCAN DFPT permittivity and Born charges with their ground state (8 atoms, 75 k-points, further k-points of its own for the field's response): 16 s on 16 vCPUs (AMD EPYC).", "phono3py and FourPhonon, phonon Boltzmann transport with three-phonon scattering and randomly sampled four-phonon processes, after a fit of force constants to given forces (8 atoms, 1,210 three-phonon q-points): 3.9 min on 16 vCPUs (AMD EPYC).", "Together these used 7.3 vCPU-hours."]}}